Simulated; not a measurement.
{"material": "ZnSe/Ge on ZnS₀.₆₂₅Te₀.₃₇₅(110)", "family": "junctions between semiconductors of different families", "design": {"substrate": "ZnS0.625Te0.375", "face": "110", "first": "ZnSe", "second": "Ge"}, "junction": "ZnSe/Ge on ZnS₀.₆₂₅Te₀.₃₇₅(110)", "substrate": "ZnS0.625Te0.375", "face": "110", "method": "VASP. Each layer is strained to the substrate's lattice and relaxed in r²SCAN+rVV10. Its band edges are HSE06's, plus the shift that spin–orbit coupling gives the valence edge in r²SCAN. A superlattice of the two, relaxed in r²SCAN, lines them up. An alloy's conduction edge is the centre of its lowest unfolded valley.", "check_against_measurements": {"summary": "Against 14 measured junctions between families, the barrier for holes missed by 0.38 eV on average and by up to 0.75. Ten have germanium or its tin alloy as one side, six of them from one laboratory, and all ten steps came out too large in size. Only two join a III–V to a II–VI, and both came out about 0.2 eV too small. The other two, with silicon and copper chloride, came out 0.6 eV too small, and silicon-rich layers were left out of these rules after that was seen. Ten were measured on (001), where the offset depends on the interface's make-up, and all were calculated on (110). Barriers for electrons missed by 0.34 on average, their changes were no better than predicting none, and the gaps weren't scored.", "properties": {"barrier for holes": {"bar": "missed, with values 0.38 eV off on average against a bar of 0.34, though its error in a change is 0.17 where predicting no change has 0.49", "least_change_taken_as_resolved": "0.65 eV"}}, "failed": {"barrier for electrons": "an error in a change of 0.34 eV, against a bar of 0.17 and 0.33 for predicting no change"}}, "limits": "The atoms are at rest and the interfaces abrupt. Each layer is taken as coherent and uniform, whether or not it could be grown so. This method's gaps are mostly too small, by up to about 0.3 eV in cubic III–V compounds, 0.5 in cubic II–VI ones and 0.9 in ZnO, so it can close a narrow gap that is really open. Real interfaces between families mix and dope each other, which is left out.", "definition": "A barrier is the step in energy that a carrier meets in passing from the first layer into the second, as the mean of the superlattice's two interfaces. For electrons it is the second layer's conduction edge less the first's, and for holes the first layer's valence edge less the second's.", "barriers_eV": {"HSE06": {"electrons": -0.069, "holes": -1.589}, "HSE06 with spin–orbit coupling": {"electrons": -0.069, "holes": -1.561}}, "alignment_as_calculated": "of type I, with both carriers in the second layer, though its smaller barrier is near enough to zero for the method's error to change the type", "first_layer": {"material": "ZnSe", "cell": "four atoms", "unstrained_a_by_Vegards_law_A": 5.647, "mean_strain_in_plane_percent": -0.12, "strain_along_growth_axis_percent": 0.07, "mean_tensile_stress_in_plane_GPa": -0.2, "mean_bond_lengths_A": {"Zn–Se": 2.444}, "band_gap_eV": {"HSE06": 2.453, "HSE06 with spin–orbit coupling": 2.329}, "HSE06_valleys_above_conduction_edge_eV": {"Γ": [0.0], "L": [1.22, 1.22, 1.21, 1.21], "X": [1.37, 1.37, 1.36], "Δ": [1.5, 1.5, 1.49]}, "r2SCAN_splitting_of_top_two_valence_bands_eV": 0.005, "structure_before_relaxing": {"cell_A": [[3.988, 0.0, 0.0], [0.0, 5.64, 0.0], [0.0, 0.0, 3.996]], "symbols": ["Zn", "Se", "Zn", "Se"], "positions_A": [[0.0, 0.0, 0.999], [0.0, 1.41, 2.997], [1.994, 2.82, 2.997], [1.994, 4.23, 0.999]]}, "structure_after_relaxing": {"cell_A": [[3.988, 0.0, 0.0], [0.0, 5.64, 0.0], [0.0, 0.0, 3.996]], "symbols": ["Zn", "Se", "Zn", "Se"], "positions_A": [[0.0, 0.0, 0.999], [0.0, 1.41, 2.997], [1.994, 2.82, 2.997], [1.994, 4.23, 0.999]]}}, "second_layer": {"material": "Ge", "cell": "four atoms", "unstrained_a_by_Vegards_law_A": 5.65, "mean_strain_in_plane_percent": -0.18, "strain_along_growth_axis_percent": 0.14, "mean_tensile_stress_in_plane_GPa": -0.4, "mean_bond_lengths_A": {"Ge–Ge": 2.445}, "band_gap_eV": {"HSE06": 0.794, "HSE06 with spin–orbit coupling": 0.698}, "HSE06_valleys_above_conduction_edge_eV": {"L": [0.03, 0.03, -0.0, -0.0], "Γ": [0.12], "Δ": [0.25, 0.25, 0.23], "X": [0.45, 0.45, 0.41]}, "r2SCAN_splitting_of_top_two_valence_bands_eV": 0.017, "structure_before_relaxing": {"cell_A": [[3.988, 0.0, 0.0], [0.0, 5.64, 0.0], [0.0, 0.0, 3.999]], "symbols": ["Ge", "Ge", "Ge", "Ge"], "positions_A": [[0.0, 0.0, 1.0], [0.0, 1.41, 3.0], [1.994, 2.82, 3.0], [1.994, 4.23, 1.0]]}, "structure_after_relaxing": {"cell_A": [[3.988, 0.0, 0.0], [0.0, 5.64, 0.0], [0.0, 0.0, 4.001]], "symbols": ["Ge", "Ge", "Ge", "Ge"], "positions_A": [[-0.0, 0.001, 1.0], [0.0, 1.409, 3.0], [1.994, 2.821, 3.0], [1.994, 4.229, 1.0]]}}, "superlattice_before_relaxing": {"cell_A": [[3.988, 0.0, 0.0], [0.0, 5.64, 0.0], [0.0, 0.0, 31.986]], "symbols": ["Zn", "Se", "Zn", "Se", "Zn", "Se", "Zn", "Se", "Zn", "Se", "Zn", "Se", "Zn", "Se", "Zn", "Se", "Ge", "Ge", "Ge", "Ge", "Ge", "Ge", "Ge", "Ge", "Ge", "Ge", "Ge", "Ge", "Ge", "Ge", "Ge", "Ge"], "positions_A": [[0.0, -0.0, 0.999], [0.0, 1.41, 2.997], [1.994, 2.82, 2.997], [1.994, 4.23, 0.999], [0.0, -0.0, 4.995], [0.0, 1.41, 6.993], [1.994, 2.82, 6.993], [1.994, 4.23, 4.995], [0.0, -0.0, 8.991], [0.0, 1.41, 10.989], [1.994, 2.82, 10.989], [1.994, 4.23, 8.991], [0.0, -0.0, 12.987], [0.0, 1.41, 14.985], [1.994, 2.82, 14.985], [1.994, 4.23, 12.987], [0.0, 0.001, 16.984], [0.0, 1.409, 18.984], [1.994, 2.821, 18.984], [1.994, 4.229, 16.984], [0.0, 0.001, 20.985], [0.0, 1.409, 22.985], [1.994, 2.821, 22.985], [1.994, 4.229, 20.985], [0.0, 0.001, 24.985], [0.0, 1.409, 26.986], [1.994, 2.821, 26.986], [1.994, 4.229, 24.985], [0.0, 0.001, 28.986], [0.0, 1.409, 30.986], [1.994, 2.821, 30.986], [1.994, 4.229, 28.986]]}, "superlattice_after_relaxing": {"cell_A": [[3.988, 0.0, 0.0], [0.0, 5.64, 0.0], [0.0, 0.0, 31.986]], "symbols": ["Zn", "Se", "Zn", "Se", "Zn", "Se", "Zn", "Se", "Zn", "Se", "Zn", "Se", "Zn", "Se", "Zn", "Se", "Ge", "Ge", "Ge", "Ge", "Ge", "Ge", "Ge", "Ge", "Ge", "Ge", "Ge", "Ge", "Ge", "Ge", "Ge", "Ge"], "positions_A": [[-0.001, -0.022, 0.937], [-0.001, 1.254, 3.035], [1.993, 2.652, 3.003], [1.993, 4.135, 1.025], [-0.001, -0.151, 5.021], [-0.0, 1.262, 7.008], [1.994, 2.671, 6.984], [1.993, 4.08, 4.988], [0.0, -0.148, 9.0], [0.001, 1.26, 10.996], [1.995, 2.669, 10.96], [1.994, 4.083, 8.975], [0.001, -0.168, 12.982], [0.001, 1.315, 14.961], [1.995, 2.799, 15.048], [1.995, 4.074, 12.948], [0.001, 0.03, 17.09], [0.001, 1.584, 18.984], [1.995, 2.994, 18.998], [1.995, 4.276, 16.925], [0.0, 0.153, 20.976], [0.0, 1.564, 22.975], [1.994, 2.975, 22.998], [1.994, 4.382, 21.002], [0.0, 0.155, 24.972], [-0.0, 1.562, 26.968], [1.994, 2.973, 26.995], [1.994, 4.384, 24.995], [-0.0, 0.174, 28.972], [-0.001, 1.456, 31.045], [1.993, 2.85, 30.881], [1.994, 4.404, 28.987]]}, "run_times": ["r²SCAN+rVV10 relaxation of a strained layer in VASP, 2 runs (4 atoms): 60 to 109 s each on 16 vCPUs (Intel Xeon).", "r²SCAN and HSE06 levels of a strained layer in VASP, 2 runs (4 atoms): 172 to 199 s each on 16 vCPUs (Intel Xeon).", "r²SCAN levels of a strained layer, without and with spin–orbit coupling, in VASP, 2 runs (4 atoms): 48 to 61 s each on 16 vCPUs (Intel Xeon).", "r²SCAN relaxation of the superlattice in VASP (32 atoms): 1,931 s on 16 vCPUs (AMD EPYC)."]}